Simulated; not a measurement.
{"formula": "Cs2PbZnO4", "space_group": "I-4", "property": "relaxed structure and formation energy", "method": {"name": "r²SCAN", "program": "dft", "known_error": "On oxides and halides in our tests, it missed measured formation enthalpies by 0.07 eV per atom and volumes by 1% on average. Its competing phases and elements may have used any of our builds. Put on one zero, their energies agreed within 0.13 meV per atom in nine of ten, but about one magnetic run in fifty ended in another state."}, "notes": ["A learned potential took the relaxation's first steps, and DFT finished it. No distortion of lower symmetry was looked for, except any that an order of spins or orbitals brings, so the crystal may be unstable against one.", "The values with spin–orbit coupling rest on a further run, with no atom moved. All the others leave it out. In our tests on four compounds of Pb, formation energies lay 0.12 eV per atom below measured enthalpies on average without the coupling, and 0.03 below with it.", "The hull is built from a list of measured and predicted phases of these elements, in the same method. Most of those were relaxed by a learned potential and then loosely by DFT, which in a few left the potential's cell as it was.", "Without spin–orbit coupling, which lowers free atoms of Tl, Pb, Bi and Po, the cohesive energy is too high.", "A label such as Cs1 counts that element's sites, in the structure's order.", "The formation energy is relative to bcc Cs, fcc Pb, hcp Zn and O₂ molecules.", "Our list of phases has no other structure of this formula, so none was compared.", "The gap of an oxide of Zn, Cd, In or tetravalent Sn in r²SCAN is often half the real one."], "structure": {"cell": {"a": 6.303, "c": 8.139}, "sites": [["Cs", "2a", 0, 0, 0], ["Cs", "2c", 0, 0.5, 0.25], ["Pb", "2b", 0, 0, 0.5], ["Zn", "2d", 0, 0.5, 0.75], ["O", "8g", 0.1202, 0.255, 0.6336]], "relaxed_in": "r²SCAN", "before_relaxation": {"source": "a calculated one from the Alexandria database", "space_group": "I-4", "cell": {"a": 6.368, "c": 8.341}, "sites": [["Cs", "2a", 0, 0, 0], ["Cs", "2c", 0, 0.5, 0.25], ["Pb", "2b", 0, 0, 0.5], ["Zn", "2d", 0, 0.5, 0.75], ["O", "8g", 0.1229, 0.2542, 0.6339]]}}, "values": {"formation_energy_eV_per_atom": -1.377, "energy_above_hull_meV_per_atom": 48, "cohesive_energy_eV_per_atom": 3.5, "band_gap_eV": 1.39, "gap_is_direct": true, "least_direct_gap_eV": 1.39, "density_g_per_cm3": 6.19, "volume_Å3_per_atom": 20.21, "magnetic_order": "none", "formation_energy_with_spin_orbit_eV_per_atom": -1.353, "band_gap_with_spin_orbit_eV": 1.41, "least_direct_gap_with_spin_orbit_eV": 1.41, "dimensions_of_bonding": 3, "is_polar": false, "nearest_neighbours_Å": {"Zn–O": 1.96, "Pb–O": 2.08, "Cs–O": 3.03}, "neighbours": {"Cs1": "8 O (4 at 3.05 and 4 at 3.47 Å)", "Cs2": "8 O (4 at 3.03 and 4 at 3.57 Å)", "Pb": "4 O at 2.08 Å [PbO₄ tetrahedron, angles 106 to 117°]", "Zn": "4 O at 1.96 Å [ZnO₄ tetrahedron, angles 103 to 122°]", "O": "1 Zn at 1.96 Å, 1 Pb at 2.08 Å (Zn–O–Pb 136°) and 4 Cs (2 at 3.03 to 3.05 and 2 at 3.47 to 3.57 Å)"}, "shortest_distances_of_other_pairs_Å": {"Cs–Cs": 3.75, "Cs–Pb": 3.75, "Cs–Zn": 3.75, "Pb–Zn": 3.75}, "lowest_mixture_of_other_formulas": [{"formula": "Cs2PbO3", "space_group": "Cmcm", "share_of_atoms": 0.75, "formation_energy_eV_per_atom": -1.354, "structure_is_from": "the Materials Project"}, {"formula": "ZnO", "space_group": "P6_3mc", "share_of_atoms": 0.25, "formation_energy_eV_per_atom": -1.636, "structure_is_from": "the Materials Project"}], "energy_above_that_mixture_meV_per_atom": 48}, "notes_on_the_results": {"notes": ["Through its 4 O, Pb shares corners with 4 Zn. Through its 4 O, Zn shares corners with 4 Pb. That count leaves out Cs.", "No moments survive from a start with parallel spins.", "The band gap is direct, at Γ."]}, "run_times": {"relaxation_and_ground_state": ["The learned potential PET-MAD, first guess at the structure, which DFT may not use (8 atoms): 10 s on 4 vCPUs (AMD EPYC).", "r²SCAN single point, 3 runs (8 atoms): from 5 s (4×4×4 k-mesh) to 7 s (6×6×6 k-mesh) on 4 vCPUs (AMD EPYC), summing to 19 s.", "r²SCAN relaxation (8 atoms, 4×4×4 k-mesh, 4 steps): 9 s on 4 vCPUs (AMD EPYC).", "r²SCAN single point with band energies, 2 runs (8 atoms, 4×4×4 k-mesh): 10 s (bands at 3 k-points) and 13 s (bands at 75 k-points) on 4 vCPUs.", "r²SCAN+SOC single point with band energies (8 atoms, 4×4×4 k-mesh, bands at 8 k-points): 11 s on 4 vCPUs (AMD EPYC).", "Together these used 4.8 vCPU-minutes."]}}